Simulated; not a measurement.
{"film": "amorphous sp²-bonded BN", "guest": "Na", "charge": "+1", "method": "Plane-wave PAW DFT in our DFT code, at Γ, in fixed periodic cells with one added atom of the guest. Many starts were proposed by a learned potential, and r²SCAN found every structure here, with a cutoff of 330 eV, coarse grids and a held total spin. Energies are single points at those structures, with a free spin and the program's search for lower electronic states, in r²SCAN, r²SCAN+rVV10 and PBEsol at 570 eV, and in HSE06 and DD-PBE0 at 510 eV. (The cutoffs are smooth, and the program's warnings quote their upper ends, 10% higher.) Another method may prefer another site, spin or path than r²SCAN's. DD-PBE0 is PBE0 with 1/ε∞ of exact exchange, here 0.27. A full shell with a wide gap was tested for a magnetic state only in r²SCAN. There is no spin–orbit coupling, and no thermal or zero-point term. A cell's highest filled and lowest empty Kohn–Sham levels are given where they lie at the guest, shifted for its images, which can put them outside the gap.", "cells": "The film is modelled by 5 periodic cells, with no surface, which were chosen from 12 for a low energy and a wide gap. Each was built from chosen groups, with no dangling bond, by Wooten, Winer and Weaire's bond switching on our own rough springs, at a chosen 2.1 g/cm³, so its chemistry is assumed, and a deposited film has more defects. The learned potential PET-MAD-S 1.6 then relaxed each, with or without a brief anneal, and kept whichever of 20 or more local disturbances lowered it, and r²SCAN+rVV10 relaxed it to zero stress. This record uses 3 of them.", "check_against_measurements": "This film and charge haven't been checked. In the method's main check, which it missed, singly charged ions' barriers in SiO₂ and As₂Se₃ were about a quarter too low. Six looser comparisons were from 56% too low to 31% too high, and four disputed or doubtful measurements were missed by factors of 2 to 9.", "known_errors": "Cells' barriers scatter by a median 21% of their mean. A missed chain leaves a barrier too high, and a missed site too low. Searched twice as hard from another seed, 11 barriers under 2.8 eV moved by a mean of 7% (37% at worst). Higher ones are usually too high: 11 moved by a mean of 12% (39% at worst), mostly downwards. The RPA, at r²SCAN's structures, differed from 113 full shells' barriers by a mean of 4%, and VASP's r²SCAN from 14 barriers by 1%. In cells four times as large, 9 barriers at charge +1 moved by a mean of 1.4%, and 3 other saddles weren't found again. Real films have rarer and deeper traps, and other defects, than a few small cells do.", "film_alone": {"atoms_in_a_cell": {"B": 66, "N": 66}, "density_g_per_cm3": 2.14, "r²SCAN_permittivity_at_Γ_as_a_median_of_three_cells": {"static": 5.74, "optical": 3.69}, "gap_at_Γ_eV": {"r²SCAN": 2.53, "r²SCAN+rVV10": 2.5, "PBEsol": 1.99, "HSE06": 3.39, "DD-PBE0": 4.33}, "flaws_summed_over_these_cells": {"B with 4 bonds": 2}}, "definitions": "A cell's barrier is the highest top on the lowest chain of hops found that takes the guest from its lowest site to a site at least 10 Å away, and counts from the lowest site. The search, in r²SCAN, pulled the guest from the low sites in many directions, ran elastic bands between some of them, converged the saddles that mattered, and relaxed to both sides of each. The other methods were run only at the first site and r²SCAN's one or two highest tops, so they can miss their own highest. It's that atom's own barrier, with no field and no other defect. The charge is the whole cell's, and the barrier has no correction for its images. The film's strain energy is that of its atoms as they stand, with the guest taken away, over the untouched film. Its lasting change compares the last site with the first, each emptied and relaxed. Two of the film's atoms count as bonded up to 0.33 Å over their covalent radii's sum, unless both are Si, Ge, B or P and they share two or more N, O or C neighbours. A bond is listed as broken or made only if their distance also changes by over 0.5 Å, and a metal's contacts with metals, Si or Ge aren't listed.", "this_charge's_mean_energy_over_the_stablest_at_mid-gap_eV": {"r²SCAN": 0.0, "HSE06": 0.0}, "mean_barrier_eV": {"r²SCAN": 1.61, "r²SCAN+rVV10": 1.6, "PBEsol": 1.35, "HSE06": 1.57, "DD-PBE0": 1.59}, "methods_spread_percent_of_r²SCAN's": 16, "methods_agree_on_the_cells'_order": true, "rates": {"about": "log₁₀ of the rate a second of such a move, from each method's mean barrier, with an assumed prefactor of 10¹³ a second, no field, and the film and the charge unchanged. An error of 0.2 eV is 1.5 powers of ten at 400 °C.", "100 °C": {"r²SCAN": -8.7, "r²SCAN+rVV10": -8.6, "PBEsol": -5.2, "HSE06": -8.2, "DD-PBE0": -8.5, "r²SCAN's_slowest_and_fastest_cells": [-12.4, -6.0]}, "400 °C": {"r²SCAN": 0.9, "r²SCAN+rVV10": 1.0, "PBEsol": 2.9, "HSE06": 1.2, "DD-PBE0": 1.1, "r²SCAN's_slowest_and_fastest_cells": [-1.1, 2.4]}}, "by_cell": {"cell 1": {"search": "139 pulls and 6 bands met 35 sites and 7 converged saddles, in 6,395 force calls, of which the last 3,753 gained little or nothing.", "barrier_eV": {"r²SCAN": 1.41, "r²SCAN+rVV10": 1.41, "PBEsol": 1.12, "HSE06": 1.33, "DD-PBE0": 1.34, "RPA on r²SCAN's orbitals, at Γ only, with a screening cutoff of 400 eV": 1.35}, "r²SCAN": {"lowest_site": {"film's_bonds_changed": "none", "neighbours_Å": "N 2.44, N 2.46, N 2.68, B 2.79, N 2.83", "guest's_Bader_charge_e": 0.89, "cell's_moment_μB": 0, "film's_strain_energy_eV": 0.2, "atoms_within_3.6_Å_of_the_guest_xyz": "N -2.03 -0.51 1.25; N -1.19 1.91 -0.99; N -0.97 -2.50 -0.12; B -0.04 -0.90 -2.64; N 2.38 -1.26 0.86; B -1.78 -1.99 0.97; B -0.51 1.72 -2.32; B 2.18 -0.37 2.05; N -0.24 0.51 -3.07; B 1.95 -2.51 0.27; B -1.67 -0.61 2.68; N -1.27 -1.65 -2.45; N 1.32 -1.33 -2.63; B -3.27 -0.29 0.44; B -2.67 1.72 -0.97; N -3.26 0.35 -0.85; B -1.36 -2.76 -1.51; N 2.62 1.01 1.98; N -0.71 -1.72 2.90; B -1.02 3.29 -0.40"}, "highest_top": {"distance_from_the_lowest_site_Å": 9.0, "film's_bonds_changed_since_then": {"broken": {"B–N": 1}, "made": {"B–N": 3}}, "neighbours_Å": "N 2.30, B 2.46, N 2.49, N 2.51, N 2.60, N 2.63", "guest's_Bader_charge_e": 0.87, "cell's_moment_μB": 0, "film's_strain_energy_eV": 0.74, "atoms_within_3.6_Å_of_the_guest_xyz": "N -1.65 0.68 1.44; B 0.87 -1.81 -1.42; N 1.86 0.85 -1.42; N -0.11 -2.45 -0.57; B -0.73 1.82 1.65; N -0.14 2.54 0.54; N -0.81 -1.65 1.88; B 2.57 -0.15 -0.64; B 0.94 0.40 -2.46; B -2.64 0.08 0.52; B -1.28 -0.37 2.39; N 0.51 -0.99 -2.57; B 1.29 2.40 0.66; N 2.20 -1.55 -0.83; N 1.90 1.55 1.63; B -0.10 -2.91 0.91; N -2.91 0.63 -0.79; B -1.51 -2.95 -0.34; B 2.18 2.30 -1.45; N 0.31 1.42 -3.22; N 3.54 0.23 0.35; N -0.05 2.06 2.93; B -0.49 3.52 -0.46"}, "hops": [{"top_eV": 0.61, "neighbours_at_the_top_Å": "N 2.65, N 2.79", "next_site_eV": 0.22, "neighbours_there_Å": "N 2.46, N 2.61, N 2.62, N 2.83", "guest_moves_Å": 6.1, "film's_largest_move_Å": 0.1, "lesser_sites_passed": 1}, {"top_eV": 0.82, "neighbours_at_the_top_Å": "N 2.49, N 2.55, N 2.59, N 2.90", "next_site_eV": 0.22, "neighbours_there_Å": "N 2.40, N 2.71, N 2.79, N 2.97, B 3.04", "guest_moves_Å": 1.9, "film's_largest_move_Å": 1.5, "lesser_sites_passed": 2}, {"top_eV": 1.41, "neighbours_at_the_top_Å": "N 2.30, B 2.46, N 2.49, N 2.51, N 2.60, N 2.63", "next_site_eV": 0.98, "neighbours_there_Å": "N 2.24, B 2.37, N 2.44, N 2.45, N 2.56, N 2.68", "guest_moves_Å": 6.9, "film's_largest_move_Å": 0.3, "lesser_sites_passed": 1}], "film's_bonds_changed_at_the_end": {"broken": {"B–N": 1}, "made": {"B–N": 3}}, "lasting_change_in_the_film_eV": 0.29}}, "cell 2": {"search": "119 pulls and 4 bands met 32 sites and 13 converged saddles, in 6,080 force calls, of which the last 3,725 gained little or nothing.", "barrier_eV": {"r²SCAN": 1.88, "r²SCAN+rVV10": 1.86, "PBEsol": 1.72, "HSE06": 1.94, "DD-PBE0": 1.95}, "r²SCAN": {"lowest_site": {"film's_bonds_changed": {"broken": {"B–N": 3}, "made": {"B–N": 3}}, "neighbours_Å": "N 2.40, N 2.44, N 2.44, N 2.48, N 2.78", "guest's_Bader_charge_e": 0.88, "cell's_moment_μB": 0, "film's_strain_energy_eV": -2.77, "atoms_within_3.6_Å_of_the_guest_xyz": "N -0.55 0.43 -2.29; N 0.60 0.60 2.29; N 1.63 -0.53 -1.75; N -0.67 -2.05 1.23; B 0.89 0.53 -2.53; N 1.72 -1.66 1.42; B -1.31 -2.50 0.04; B 1.49 -0.62 2.40; B 0.70 -2.58 1.23; B -1.41 -1.70 2.39; B 1.58 1.68 2.31; N -0.43 -3.11 -0.94; B 3.01 -0.53 -1.23; B -0.46 0.44 3.27; B -1.49 1.49 -2.60; B 0.03 -2.65 -2.17; B -0.87 -0.57 -3.33; N -2.39 2.01 -1.58"}, "highest_top": {"distance_from_the_lowest_site_Å": 6.1, "film's_bonds_changed_since_then": "none", "neighbours_Å": "B 2.21, N 2.28, B 2.35, N 2.43, B 3.04", "guest's_Bader_charge_e": 0.87, "cell's_moment_μB": 0, "film's_strain_energy_eV": -2.26, "atoms_within_3.6_Å_of_the_guest_xyz": "B 0.56 -0.22 -2.13; N -0.19 0.89 2.09; B -1.10 -0.32 2.05; N -0.10 -1.56 -1.86; N 1.95 0.01 -1.60; B -1.37 -1.92 -1.20; N -0.38 -1.55 2.16; B 1.28 0.88 2.19; B -0.83 2.11 1.60; N -0.34 0.62 -2.78; N -2.54 -1.05 -0.85; N -2.45 -0.20 1.59; B 2.66 1.08 -0.91; B 1.33 2.67 0.62; N 1.85 2.33 -0.72; N -0.13 3.06 0.76; N 1.93 -0.40 2.47; B 0.78 -1.21 3.00; N 2.01 2.05 1.80; B -3.14 -1.13 0.60; B -0.67 -2.94 1.88"}, "hops": [{"top_eV": 0.47, "neighbours_at_the_top_Å": "N 2.59, N 2.96, B 3.04, B 3.09", "next_site_eV": 0.13, "neighbours_there_Å": "N 2.43, N 2.55, N 2.56, N 2.65, N 2.68", "guest_moves_Å": 3.9, "film's_largest_move_Å": 0.1}, {"top_eV": 1.88, "neighbours_at_the_top_Å": "B 2.21, N 2.28, B 2.35, N 2.43, B 3.04", "next_site_eV": 0.46, "neighbours_there_Å": "N 2.53, N 2.62, N 2.72, N 2.78", "guest_moves_Å": 5.6, "film's_largest_move_Å": 0.1}, {"top_eV": 0.73, "neighbours_at_the_top_Å": "N 2.46, N 2.56, B 2.67, N 2.68, B 2.72", "next_site_eV": 0.29, "neighbours_there_Å": "N 2.41, N 2.60, N 2.63, N 2.75, N 2.77, B 2.84", "guest_moves_Å": 5.0, "film's_largest_move_Å": 0.2, "lesser_sites_passed": 1}], "film's_bonds_changed_at_the_end": "none", "lasting_change_in_the_film_eV": 0.0}}, "cell 3": {"search": "185 pulls and 7 bands met 41 sites and 12 converged saddles, in 8,124 force calls, of which the last 3,666 gained little or nothing.", "barrier_eV": {"r²SCAN": 1.53, "r²SCAN+rVV10": 1.53, "PBEsol": 1.2, "HSE06": 1.46, "DD-PBE0": 1.48}, "r²SCAN": {"lowest_site": {"film's_bonds_changed": {"broken": {"B–N": 4}, "made": {"B–N": 6}}, "neighbours_Å": "N 2.29, N 2.63, N 2.64, B 2.65, B 2.75, N 2.82", "guest's_Bader_charge_e": 0.89, "cell's_moment_μB": 0, "film's_strain_energy_eV": -1.86, "atoms_within_3.6_Å_of_the_guest_xyz": "N 0.65 -2.17 0.34; N -1.36 2.16 -0.65; N -0.35 0.44 2.58; B -1.17 2.22 0.83; B 1.69 1.72 -1.32; N 2.63 0.89 -0.53; N 0.18 2.54 1.31; B 0.65 1.59 2.40; B -1.97 1.37 -1.77; N -1.12 0.64 -2.74; N 2.14 0.99 1.99; B 1.81 -2.39 0.83; B -0.43 -3.11 0.34; N 1.32 1.27 -2.65; B 0.26 -0.70 3.15; N 1.04 2.99 -0.95; B 3.09 -0.43 -1.10; B 3.07 1.09 0.89; B -0.42 3.09 -1.29; N 0.33 -2.09 -2.67; N -2.19 1.93 1.84; B 1.16 3.22 0.52; B 1.73 -1.94 -2.34; B -1.69 1.02 2.95; N 2.55 -0.77 -2.40"}, "highest_top": {"distance_from_the_lowest_site_Å": 2.9, "film's_bonds_changed_since_then": {"broken": {"B–N": 2}, "made": {"B–N": 3}}, "neighbours_Å": "N 2.23, B 2.27, N 2.28, N 2.32, N 2.35", "guest's_Bader_charge_e": 0.85, "cell's_moment_μB": 0, "film's_strain_energy_eV": -1.6, "atoms_within_3.6_Å_of_the_guest_xyz": "N 0.11 2.22 0.11; B -1.80 0.41 1.33; N 1.16 -1.87 -0.59; N -1.17 -1.67 -1.11; N -0.65 0.79 2.12; B 0.09 -1.95 -1.58; B 2.17 -0.91 -0.99; B 1.14 2.20 -0.92; B 0.85 -2.45 0.81; B -1.68 -2.12 0.49; N -2.31 1.44 0.45; B -0.04 2.14 1.77; N -2.25 -0.97 1.38; B -1.35 2.48 -0.01; N 3.04 -0.29 -0.02; N -0.47 -2.78 1.20; N 0.75 1.88 -2.35; N 2.12 -0.48 -2.39; B 1.28 0.61 -2.91; B 3.18 1.15 0.18; N 2.61 2.24 -0.67; B -0.61 0.36 3.48"}, "hops": [{"top_eV": 0.85, "top_is": "the highest point of a pull or a band, as no saddle converged", "neighbours_at_the_top_Å": "N 2.34, N 2.35, N 2.62, B 3.08", "next_site_eV": 0.09, "neighbours_there_Å": "N 2.29, N 2.50, N 2.51, B 2.60, N 2.63, N 2.67, B 2.69", "guest_moves_Å": 0.6, "film's_largest_move_Å": 0.6}, {"top_eV": 0.79, "neighbours_at_the_top_Å": "N 2.39, N 2.54, B 2.63, N 2.65", "next_site_eV": 0.24, "neighbours_there_Å": "N 2.58, N 2.71, N 2.77, N 2.89", "guest_moves_Å": 6.1, "film's_largest_move_Å": 0.2}, {"top_eV": 0.59, "neighbours_at_the_top_Å": "N 2.56, N 2.70, N 2.76, N 2.88", "next_site_eV": 0.35, "neighbours_there_Å": "N 2.57, N 2.65, N 2.76, N 2.90", "guest_moves_Å": 0.1, "film's_largest_move_Å": 0.8}, {"top_eV": 0.87, "neighbours_at_the_top_Å": "N 2.78, B 2.87, N 2.90, N 2.93, N 2.95, B 2.95", "next_site_eV": 0.07, "neighbours_there_Å": "N 2.54, N 2.66, N 2.75", "guest_moves_Å": 0.1, "film's_largest_move_Å": 1.0, "lesser_sites_passed": 3}, {"top_eV": 0.64, "neighbours_at_the_top_Å": "N 2.38, N 2.55, B 2.61, N 2.66, N 2.94", "next_site_eV": 0.31, "neighbours_there_Å": "N 2.56, N 2.69, N 2.82, N 2.87, N 2.89, B 2.92, N 2.93", "guest_moves_Å": 4.9, "film's_largest_move_Å": 0.1}, {"top_eV": 1.53, "neighbours_at_the_top_Å": "N 2.23, B 2.27, N 2.28, N 2.32, N 2.35", "next_site_eV": 0.07, "neighbours_there_Å": "N 2.54, N 2.66, N 2.75", "guest_moves_Å": 10.9, "film's_largest_move_Å": 0.1, "lesser_sites_passed": 1}], "film's_bonds_changed_at_the_end": {"broken": {"B–N": 2}, "made": {"B–N": 3}}, "lasting_change_in_the_film_eV": 0.0}}}, "doubts": ["Some of these results are doubtful; see the notes after them."], "notes_on_the_results": {"doubts": ["In cell 3 a clearly lower chain goes 9.5 Å, so the barrier depends much on the distance that is asked."]}, "run_times": ["further relaxations at one charge, in r²SCAN at the searches' cutoff, in our DFT code, 3 runs (133 atoms): 1,125 to 1,549 s each on 8 vCPUs (AMD EPYC, Intel Xeon).", "a stretch of the search for hops, in r²SCAN at the searches' cutoff, in our DFT code, 7 runs (133 atoms): 257 to 7,591 s each on 8 vCPUs (AMD EPYC).", "single points in r²SCAN, with the search for lower states, in our DFT code, 10 runs (132 to 133 atoms): 78 to 297 s each on 8 vCPUs (AMD EPYC, Intel Xeon).", "single points in r²SCAN, then r²SCAN+rVV10, then PBEsol, with the search for lower states, in our DFT code, 6 runs (133 atoms): 73 to 107 s each on 8 vCPUs (AMD EPYC, Intel Xeon).", "single points in HSE06, then DD-PBE0, with the search for lower states, in our DFT code, 6 runs (133 atoms): 12 to 21 s each on one H200.", "relaxations of the film with the guest taken out, in r²SCAN at the searches' cutoff, in our DFT code, 3 runs (132 atoms): 254 to 360 s each on 4 vCPUs (AMD EPYC, Intel Xeon).", "single point with r²SCAN, then the RPA, in our DFT code, 2 runs (133 atoms): 35 to 41 s each on one H200."]}